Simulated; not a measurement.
{"formula": "InAs", "space_group": "P6_3mc", "property": "dielectric response", "method": {"name": "r²SCAN perturbation theory for the field, and r²SCAN+rVV10 finite displacements for the vibrations, at 0 K", "program": "dft", "known_error": "In our tests against measurements, in r²SCAN, electronic permittivities were typically 5% off (81 crystals)."}, "caution": "Some of these results are doubtful; see the notes after them.", "values": {"static_permittivity": null, "electronic_permittivity": null, "ionic_permittivity": null, "refractive_index": null, "principal_refractive_indices": null, "birefringence": null, "reflectance_below_the_gap": null, "electronic_polarisability_Å3_per_formula_unit": null, "static_permittivity_tensor": null, "electronic_permittivity_tensor": null, "born_charges_e": null, "infrared_active_frequencies_cm-1": null, "permittivity_that_each_adds": null, "other_optical_frequencies_cm-1": null, "highest_polar_longitudinal_frequency_cm-1": null}, "structure": {"cell": {"a": 4.291, "c": 7.054}, "sites": [["In", "2b", "1/3", "2/3", 0], ["As", "2b", "1/3", "2/3", 0.3742]], "relaxed_in": "r²SCAN+rVV10", "starting_structure": "a calculated one from the Open Quantum Materials Database"}, "ground_state": {"method": "r²SCAN+rVV10", "program": "dft", "energy_above_hull_meV_per_atom": 7, "magnetic_order": "none"}, "notes_on_the_results": {"notes": ["The numbers that follow are only as calculated, and are too unsure to count as results. In r²SCAN+rVV10 the least direct gap is only 0.18 eV, which is too small for us to rely on the response to a field.", "Electronic permittivity ε∞, with the ions held: 12.62 in the plane of a and b and 12.70 along c, with a mean of 12.64. Well below the gap and above the vibrations, the mean gives a refractive index of 3.556, and the birefringence is 0.011, with the higher index for a field along c.", "Born charges in e, as means over directions: In +2.52, As −2.52.", "Static permittivity, with the ions free and the cell held: 15.1 in the plane of a and b and 15.8 along c, with a mean of 15.3. Of the 2.67 that the ions add to the mean permittivity, 1.64 comes from the vibration at 215 cm⁻¹ (kinetic energy 61% As and 39% In) and 1.03 from that at 212 cm⁻¹ (61% As and 39% In). The polar vibrations' mean frequency, weighted by what each adds and taken over inverse squares, is 214 cm⁻¹.", "Optical vibrations at Γ, without the longitudinal shift, in cm⁻¹: 40 (×2), 152, 209, 211 (×2), 212*, 215* (×2). Those marked * are infrared-active. The lowest optical vibration's kinetic energy is 64% In and 36% As, and the highest one's 61% As and 39% In. With the field that a long polar wave brings, the highest frequency in any direction is 237 cm⁻¹.", "The remaining notes are on the crystal's structure and ground state.", "The crystal lies 7 meV per atom above another structure of this formula, a measured one (COD 1537448) in space group F-43m.", "In r²SCAN+rVV10, a gap as narrow as this crystal's is often half the real one, or less."]}, "run_times": {"this_property": ["r²SCAN+rVV10 finite-difference Γ-point phonons with their ground state (4 atoms, 486 k-points): 20 s on 16 vCPUs (AMD EPYC).", "r²SCAN DFPT permittivity and Born charges with their ground state (4 atoms, 486 k-points, 3,240-point k-mesh for the field's response in a reduced basis): 4.8 min on 4 vCPUs (AMD EPYC).", "Together these used 24 vCPU-minutes."]}}